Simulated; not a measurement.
{"formula": "PbBi2Te2Se2", "space_group": "R-3m", "property": "Bader charges", "method": {"name": "r²SCAN+rVV10, with Bader's analysis of the density", "program": "our DFT code", "known_error": "In our tests on over 100 crystals, our DFT code's and VASP's mean charges of an element differed by 0.01 e in the median, and by about 0.3 e at most, in perchlorates, where our DFT code's match a calculation with all the electrons."}, "notes": ["A Bader charge is not an oxidation state: in a salt it's usually smaller, and in an alloy it also counts how the atoms share the space.", "Our own script averages the atoms' charges, and gives any maximum of the density on a bond between two like atoms of a non-metal or metalloid to those atoms.", "The values leave out spin–orbit coupling.", "The remaining notes are on the crystal's structure and ground state.", "The ground state's two gaps alone don't show whether spin–orbit coupling has inverted the bands.", "Without spin–orbit coupling, the gap in r²SCAN+rVV10 of a compound of Pb, Bi or Po can be far wider than the real one, as it is in PbTe and Bi₂Te₃.", "With spin–orbit coupling a gap in r²SCAN+rVV10 is usually too narrow, unless the bands are inverted, so it needn't be nearer the real one than the gap without."], "values": {"mean_charges_e": {"Pb": 0.94, "Bi": 0.89, "Te": -0.45, "Se": -0.91}, "mean_basin_volumes_Å3": {"Pb": 25.6, "Bi": 26.1, "Te": 41.2, "Se": 31.4}}, "structure": {"cell": {"a": 4.313, "c": 41.543}, "sites": [["Pb", "3a", 0, 0, 0], ["Bi", "6c", 0, 0, 0.4209], ["Te", "6c", 0, 0, 0.1295], ["Se", "6c", 0, 0, 0.2904]], "relaxed_in": "r²SCAN+rVV10", "starting_structure": "a guess, made by putting other elements into another crystal's structure, and relaxing or resizing it with learned potentials"}, "ground_state": {"method": "r²SCAN+rVV10", "program": "our DFT code", "energy_above_hull_meV_per_atom": 0, "magnetic_order": "none"}, "run_times": {"this_property": ["Our DFT code, r²SCAN+rVV10 single point with Bader charges (7 atoms, 196 k-points): 37 s on 4 vCPUs (Intel Xeon)."]}}